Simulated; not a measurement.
{"formula": "YSc2AgO", "space_group": "P4/mmm", "property": "Bader charges", "method": {"name": "r²SCAN, with Bader's analysis of the density", "program": "our DFT code", "known_error": "In our tests on over 100 crystals, our DFT code's and VASP's mean charges of an element differed by 0.01 e in the median, and by about 0.3 e at most, in perchlorates, where our DFT code's match a calculation with all the electrons."}, "notes": ["A Bader charge is not an oxidation state: in a salt it's usually smaller, and in an alloy it also counts how the atoms share the space.", "Our own script averages the atoms' charges, and gives any maximum of the density on a bond between two like atoms of a non-metal or metalloid to those atoms.", "Electrons between the atoms, as in an electride, count as an atom's unless the density has a maximum there."], "structure": {"cell": {"a": 4.413, "c": 4.719}, "sites": [["Y", "1a", 0, 0, 0], ["Sc", "2e", 0, 0.5, 0.5], ["Ag", "1c", 0.5, 0.5, 0], ["O", "1b", 0, 0, 0.5]], "relaxed_in": "r²SCAN", "starting_structure": "a calculated one from the Alexandria database"}, "values": {"mean_charges_e": {"Y": 1.51, "Sc": 1.35, "Ag": -2.6, "O": -1.6}, "mean_basin_volumes_Å3": {"Y": 16.1, "Sc": 13.2, "Ag": 37.1, "O": 12.3}}, "ground_state": {"method": "r²SCAN", "program": "our DFT code", "energy_above_hull_meV_per_atom": 74, "magnetic_order": "none"}, "run_times": {"this_property": ["Our DFT code, r²SCAN single point with Bader charges (5 atoms, 896 k-points): 14 s on 4 vCPUs (AMD EPYC)."]}}